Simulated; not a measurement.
{"formula": "PtIn2", "space_group": "Fm-3m", "property": "shifts of the vibrations at Γ with pressure", "method": {"name": "harmonic modes at Γ, from force constants by perturbation theory in r²SCAN, in cells with 2% less and more volume, with the shape and atoms relaxed", "program": "The DFT code, with our own scripts for the modes and their slopes", "known_error": "In our only test on a metal, Sb, the slope was nearly twice the measured one, while in 14 insulators without moments, half of 62 measured slopes, all under 10 cm⁻¹ per GPa, were met within 0.4."}, "notes": ["A Grüneisen parameter is −d ln ν/d ln V, and a slope is that times the frequency over the bulk modulus, both at zero pressure and 0 K.", "In our tests, two codes' Grüneisen parameters differed by up to 0.15 for lines above 170 cm⁻¹, and mostly by up to 0.4 for those from 90 to 150, and none under 90 was compared. For a line near 90 cm⁻¹ that pressure softens fast, they were −5.9 and −4.4.", "The k-points can move a metal's low modes far: in our tests a denser mesh raised one by half in one metal, and made a large imaginary one real in another.", "The values leave out spin–orbit coupling."], "caution": "Some of these results are doubtful; see the notes after them.", "structure": {"cell": {"a": 6.404}, "sites": [["Pt", "4a", 0, 0, 0], ["In", "8c", 0.25, 0.25, 0.25]], "relaxed_in": "r²SCAN", "starting_structure": "a measured one from the Crystallography Open Database"}, "values": {"highest_mode_slope_cm-1_per_GPa": 3.4, "highest_mode_gruneisen_parameter": 2.7, "least_gruneisen_parameter_of_modes_from_50_cm-1": 2.1, "modes": [{"frequency_cm-1": 134, "symmetry": "T2g", "allowed_in": "Raman", "gruneisen_parameter": 2.1, "slope_cm-1_per_GPa": 2.7, "kinetic_energy_and_motion": "In 100%"}, {"frequency_cm-1": 137, "symmetry": "T1u", "allowed_in": "infrared", "gruneisen_parameter": 2.7, "slope_cm-1_per_GPa": 3.4, "kinetic_energy_and_motion": "Pt 54%, In 46%"}], "bulk_modulus_GPa": 107}, "ground_state": {"method": "r²SCAN", "program": "dft", "energy_above_hull_meV_per_atom": 0, "magnetic_order": "none"}, "notes_on_the_results": {"notes": ["If it's really a metal, free electrons largely hide the infrared lines.", "A separate calculation of its harmonic spectrum, by frozen waves, found no imaginary mode at its own wavevectors."]}, "run_times": {"this_property": ["r²SCAN relaxation in a fixed cell, 3 runs (3 atoms, 15×15×15 k-mesh, 1 step): 13 to 15 s each on 4 vCPUs (Intel Xeon), summing to 41 s.", "r²SCAN DFPT Γ-point phonons with their ground state, 3 runs (3 atoms, 15×15×15 k-mesh): 93 s to 1.8 min each on 16 vCPUs, summing to 5.0 min.", "Together these used 82 vCPU-minutes."]}}